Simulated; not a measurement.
{"formula": "Nb12CuAl3", "space_group": "Pmmm", "property": "Bader charges", "method": {"name": "r²SCAN, with Bader's analysis of the density", "program": "our DFT code", "known_error": "In our tests on over 100 crystals, our DFT code's and VASP's mean charges of an element differed by 0.01 e in the median, and by about 0.3 e at most, in perchlorates, where our DFT code's match a calculation with all the electrons."}, "notes": ["Sites are numbered by element in the order of the structure's list, and are given only where an element's atoms differ by 0.05 e or more.", "A Bader charge is not an oxidation state: in a salt it's usually smaller, and in an alloy it also counts how the atoms share the space.", "Our own script averages the atoms' charges, and gives any maximum of the density on a bond between two like atoms of a non-metal or metalloid to those atoms.", "Electrons between the atoms, as in an electride, count as an atom's unless the density has a maximum there."], "structure": {"cell": {"a": 5.161, "b": 5.173, "c": 10.315}, "sites": [["Nb", "2m", 0, 0.2558, 0], ["Nb", "2n", 0, 0.2446, 0.5], ["Nb", "2s", 0.5, 0, 0.1207], ["Nb", "2s", 0.5, 0, 0.3713], ["Nb", "4x", 0.248, 0.5, 0.2466], ["Cu", "1f", 0.5, 0.5, 0], ["Al", "1h", 0.5, 0.5, 0.5], ["Al", "2q", 0, 0, 0.2509]], "relaxed_in": "r²SCAN", "starting_structure": "a calculated one from the Alexandria database"}, "values": {"mean_charges_e": {"Nb": 0.14, "Cu": -0.99, "Al": -0.23}, "charges_of_unlike_sites_e": {"Nb1": 0.2, "Nb2": 0.08, "Nb3": 0.16, "Nb4": 0.11, "Nb5": 0.14, "Al1": -0.31, "Al2": -0.19}, "mean_basin_volumes_Å3": {"Nb": 17.8, "Cu": 16.2, "Al": 15.3}}, "ground_state": {"method": "r²SCAN", "program": "our DFT code", "energy_above_hull_meV_per_atom": 49, "magnetic_order": "none"}, "run_times": {"this_property": ["Our DFT code, r²SCAN single point with Bader charges (16 atoms, 320 k-points): 20 s on 16 vCPUs (AMD EPYC)."]}}